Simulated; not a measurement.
{"formula": "ScZrPdIn", "space_group": "P4mm", "property": "orbital make-up of the electronic states", "method": {"name": "r²SCAN, with Löwdin's projections of the states", "program": "our DFT code", "known_error": "In our tests on 61 crystals, our DFT code and VASP agreed within 0.05 eV on a centre and 1 point on a share nine times in ten, but another choice of orbitals often changes a share by 10 to 60% of itself, and typically moves a centre by 0.1 eV, or by 0.3 for an early metal's d and 0.7 for a metal's p."}, "notes": ["Our DFT code projects the states on free atoms' orbitals, made orthogonal by Löwdin's method, and our own script averages over energy, so counts and shares are approximate.", "A shell's centre is the mean energy of the middle 80% of its filled states, over all its element's atoms, and its marks are the means around their 10% and 90% points. Its count includes its share of the bonds, so a formally empty shell has one too.", "Energies are from the Fermi level, and states are counted down to −12 eV, or −17 for Sc 3d, Zr 4d, In 5s and In 5p. A shell may have gaps between its marks, so its centre is a mean and needn't be a level. Weight in a distant band can pull a mark far out, and the centre too.", "Densities of states are of both spins, and are converged to about 5%, except beside narrow peaks and in dips. Those at the Fermi level are averaged over about 0.1 eV, so beside a steep edge they take in its tail.", "The rest of the states lies in shells that aren't named, such as most elements' outer s, or in no orbital, as between the atoms. Most metals' empty p shells aren't projected on, so their neighbours' counts and shares take in part of that weight.", "The d shell of Sc is wide enough to take in part of the neighbours' states, so its weight in the filled states and at the Fermi level can be too high.", "These states are calculated without spin–orbit coupling, which would split In 5p."], "structure": {"cell": {"a": 3.253, "c": 7.625}, "sites": [["Sc", "1a", 0, 0, 0], ["Zr", "1a", 0, 0, 0.4461], ["Pd", "1b", 0.5, 0.5, 0.2025], ["In", "1b", 0.5, 0.5, 0.7213]], "relaxed_in": "r²SCAN", "starting_structure": "a calculated one from the Alexandria database"}, "values": {"filled_shells": {"Sc 3d": {"electrons_per_atom": 1.8, "centre_eV": -2.21, "lower_mark_eV": -4.7, "upper_mark_eV": -0.3}, "Zr 4d": {"electrons_per_atom": 3.0, "centre_eV": -1.79, "lower_mark_eV": -4.6, "upper_mark_eV": -0.2}, "Pd 4d": {"electrons_per_atom": 9.2, "centre_eV": -3.76, "lower_mark_eV": -4.5, "upper_mark_eV": -2.5}, "In 5s": {"electrons_per_atom": 1.1, "centre_eV": -6.0, "lower_mark_eV": -8.2, "upper_mark_eV": -2.8}, "In 5p": {"electrons_per_atom": 2.4, "centre_eV": -2.63, "lower_mark_eV": -6.2, "upper_mark_eV": -0.8}}, "states_at_the_fermi_level_per_eV_per_atom": 0.7, "mean_states_per_eV_per_atom_in_ranges_from_the_fermi_level": {"−1.5 to 0 eV": 0.64, "−0.3 to 0 eV": 0.71, "0 to 0.3 eV": 0.69, "0 to 1.5 eV": 0.97}, "shares_at_the_fermi_level_percent": {"Zr 4d": 50, "Sc 3d": 23, "Pd 4d": 9, "In 5p": 7, "In 5s": 1, "the rest": 10}, "states_at_the_fermi_level_per_eV_per_atom_of_its_element": {"Sc 3d": 0.65, "Zr 4d": 1.39, "Pd 4d": 0.25, "In 5s": 0.026, "In 5p": 0.21}}, "ground_state": {"method": "r²SCAN", "program": "our DFT code", "energy_above_hull_meV_per_atom": 71, "magnetic_order": "none"}, "notes_on_the_results": {"notes": ["Within 1.5 eV of the Fermi level the density of states, per eV and atom and averaged over about 0.1 eV, is highest (1.73) at +1.25 eV. Within 1.5 eV of the Fermi level it is lowest (0.44) at −1.00 eV."]}, "run_times": {"this_property": ["Our DFT code, r²SCAN single point with density of states (4 atoms, 605 k-points, 3,600-point k-mesh for the density of states): 38 s on 4 vCPUs (AMD EPYC)."]}}